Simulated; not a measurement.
{"formula": "KRu(PO4)2", "space_group": "P-1", "property": "magnetic ordering temperature, exchange couplings and magnons", "method": {"name": "r²SCAN fit to collinear orders' energies, with a classical Monte Carlo", "program": "The DFT code and UppASD 6.0.2", "known_error": "On insulators in our tests, it came within a quarter of the measured ordering temperature for 8 of 17, and was mostly too high."}, "notes": ["The couplings are from the energies of collinear orders, with the relaxed crystal held. 17 runs were made, in cells of up to 48 atoms. The k-meshes have 16 to 45 points.", "The Curie–Weiss temperature is much rougher than an ordering temperature, and can have the wrong sign where couplings compete.", "A coupling's neighbours are the number of such pairs that an atom of its first site has, on average.", "With the same couplings, quantum spins S would have mean-field and Curie–Weiss temperatures (S + 1)/S times as large as these classical ones.", "The remaining notes are on the crystal's structure and ground state.", "r²SCAN can choose the wrong magnetic order, or give one to a crystal that really has none."], "caution": "Some of these results are doubtful; see the notes after them.", "structure": {"cell": {"a": 4.786, "b": 4.819, "c": 8.008, "alpha": 86.27, "beta": 86.13, "gamma": 65.24}, "sites": [["K", "1a", 0, 0, 0], ["Ru", "1b", 0, 0, 0.5], ["P", "2i", 0.37, 0.3687, 0.3013], ["O", "2i", 0.2317, 0.2383, 0.4517], ["O", "2i", 0.2603, 0.716, 0.3347], ["O", "2i", 0.2736, 0.7791, 0.6787], ["O", "2i", 0.2961, 0.3247, 0.1315]], "relaxed_in": "r²SCAN", "starting_structure": "a calculated one, made by putting other elements into a structure from the Materials Project or the Crystallography Open Database and relaxing it with the learned potential PET-OMat"}, "values": {"neel_temperature_K": 52, "mean_field_temperature_K": 213, "curie_weiss_temperature_K": -287, "model_keeps_the_order": true, "magnon_bandwidth_meV": 43, "fastest_magnon_speed_km_per_s": 30, "mean_spins_with_what_they_induce_μB": {"Ru": 3.0}, "chief_couplings": [{"pair": "Ru–Ru", "distance_Å": 4.79, "neighbours": 2, "spins": "opposed", "J_meV": -7.8}, {"pair": "Ru–Ru", "distance_Å": 4.82, "neighbours": 2, "spins": "parallel", "J_meV": -4.8}, {"pair": "Ru–Ru", "distance_Å": 5.18, "neighbours": 2, "spins": "opposed", "J_meV": -24.5}]}, "ground_state": {"method": "r²SCAN", "program": "dft", "energy_above_hull_meV_per_atom": 0, "magnetic_order": "antiferromagnetic"}, "notes_on_the_results": {"notes": ["They are fitted to E = −Σ J e·e over pairs of unit vectors, so a positive J favours parallel spins. There are 7 couplings, out to 9.1 Å, which take in those of longer bonds. Of the couplings, 4 are too small to tell from none, and taken as none. The fit has no separate term for 2 bonds within that reach, the shortest at 8.09 Å, so their couplings are either missing or taken in by others. The fit misses the energies by 0.82 meV per spin, where those energies span 65 meV per spin. So large a misfit could hide weak couplings that matter, so the results are rough.", "All of one atom's couplings add up to: Ru +54.9 meV. In such a sum each counts as positive where it favours this order. In the model, parallel spins lie 65 meV per spin above this order, with the structure held.", "In the model this order is stable against every small turn, so no spiral, canting or other order lies lower.", "In one direction its order has next to no stiffness, since its layers or chains are hardly coupled or since couplings cancel, and a lone layer or chain of such spins never quite orders. So the Monte Carlo's figure is only an estimate: the temperature at which the order spreads across the finite sample that was simulated, or across one of its layers. Whether and where the real crystal orders would depend on its anisotropy and on quantum fluctuations, which are left out.", "The magnons are from linear spin-wave theory without anisotropy. The long waves' speed in the slowest direction couldn't be settled.", "The remaining notes are on the crystal's structure and ground state.", "The crystal's relaxation began in space group C2/m with 12 atoms in the primitive cell, and didn't keep that symmetry.", "Without a U, the gap in r²SCAN of a compound with moments on an open d shell can be several times too narrow.", "The ground state leaves out spin–orbit coupling, which is strong on Ru, and can change or remove the moments, and with them the order and any gap."]}, "run_times": {"this_property": ["r²SCAN single point, 17 runs (spin-polarised): from 13 s (24 atoms, 45 k-points) to 30 s (48 atoms, 3×3×3 k-mesh) on 16 vCPUs (Intel Xeon), summing to 5.1 min.", "UppASD, classical Heisenberg Monte Carlo temperature scan with the model's ground state and spin waves (2 spins and 6 couplings per cell, supercells of some thousands of spins): 25 s on 16 vCPUs (AMD EPYC).", "Together these used 89 vCPU-minutes."]}}